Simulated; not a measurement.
{"formula": "K2MnF6", "space_group": "P6_3mc", "property": "band gap", "method": {"name": "HSE06, without phonons or spin–orbit coupling", "program": "dft", "known_error": "In our tests on 44 magnetic insulators of 3d metals, HSE06 missed the measured gap, mostly an edge of absorption, by 0.7 eV on average, and was usually too wide."}, "notes": ["Excitations within a partly filled d shell can absorb light far below this gap.", "The remaining notes are on the crystal's structure and ground state.", "r²SCAN+U can choose the wrong magnetic order, or give one to a crystal that really has none."], "caution": "The crystal's structure or ground state is in some doubt; see the notes after the results.", "structure": {"cell": {"a": 5.679, "c": 9.236}, "sites": [["K", "2a", 0, 0, 0], ["K", "2b", "1/3", "2/3", 0.2271], ["Mn", "2b", "1/3", "2/3", 0.8443], ["F", "6c", 0.1794, 0.8206, 0.7362], ["F", "6c", 0.4825, 0.5175, 0.9592]], "relaxed_in": "r²SCAN+U (U = 1.7 eV on Mn)", "starting_structure": "a calculated one from the Materials Project"}, "values": {"band_gap_eV": 5.73, "gap_type": "direct", "valence_top_at": "M", "conduction_bottom_at": "M", "least_direct_gap_eV": 5.73, "sizes_of_the_largest_moments_within_atomic_spheres_μB": {"Mn": 2.53}}, "ground_state": {"method": "r²SCAN+U", "program": "dft", "energy_above_hull_meV_per_atom": 0, "band_gap_eV": 4.08, "magnetic_order": "ferromagnetic", "kind_of_order_is_decided_in_this_method": false}, "notes_on_the_results": {"notes": ["Both edges belong to the majority spin.", "The remaining notes are on the crystal's structure and ground state.", "The magnetic order is undecided, since the lowest states are too close to rank with confidence.", "The gap depends on the order: in r²SCAN+U and on the same k-points, another state, with opposed spins and no net moment, has a gap that is 0.07 eV wider."]}, "run_times": {"this_property": ["HSE06 single point with band energies (18 atoms, 32 k-points, bands at 2 k-points, spin-polarised): 54 s on 16 vCPUs (AMD EPYC)."]}}